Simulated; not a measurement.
{"formula": "AgAl2", "space_group": "Pmmn", "property": "Bader charges", "method": {"name": "r²SCAN, with Bader's analysis of the density", "program": "our DFT code", "known_error": "In our tests on over 100 crystals, our DFT code's and VASP's mean charges of an element differed by 0.01 e in the median, and by about 0.3 e at most, in perchlorates, where our DFT code's match a calculation with all the electrons."}, "notes": ["Sites are numbered by element in the order of the structure's list, and are given only where an element's atoms differ by 0.05 e or more.", "A Bader charge is not an oxidation state: in a salt it's usually smaller, and in an alloy it also counts how the atoms share the space.", "Our own script averages the atoms' charges, and gives any maximum of the density on a bond between two like atoms of a non-metal or metalloid to those atoms.", "Electrons between the atoms, as in an electride, count as an atom's unless the density has a maximum there."], "caution": "The crystal's structure or ground state is in some doubt; see the notes after the results.", "values": {"mean_charges_e": {"Ag": -0.72, "Al": 0.36}, "charges_of_unlike_sites_e": {"Al1": 0.15, "Al2": 0.57}, "mean_basin_volumes_Å3": {"Ag": 19.8, "Al": 14.5}}, "structure": {"origin_choice": 2, "cell": {"a": 2.914, "b": 4.005, "c": 8.366}, "sites": [["Ag", "2a", 0.25, 0.25, 0.0931], ["Al", "2a", 0.25, 0.25, 0.4219], ["Al", "2a", 0.25, 0.25, 0.7531]], "relaxed_in": "r²SCAN", "starting_structure": "a calculated one from the Alexandria database"}, "ground_state": {"method": "r²SCAN", "program": "our DFT code", "energy_above_hull_meV_per_atom": 16, "magnetic_order": "none"}, "notes_on_the_results": {"notes": ["The remaining notes are on the crystal's structure and ground state.", "Another structure of this formula, one from Alexandria in space group P-3m1, lies 13 meV per atom below the crystal."]}, "run_times": {"this_property": ["Our DFT code, r²SCAN single point with Bader charges (6 atoms, 864 k-points): 14 s on 4 vCPUs (AMD EPYC)."]}}